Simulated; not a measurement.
{"property": "hyperfine couplings of a paramagnetic defect, as ESR and ENDOR would see them", "host": "α-Al₂O₃", "formula": "Al2O3", "defect": "Ca on a site of Al next to Si on a site of Al", "symbol": "Ca_Al–Si_Al", "charge": 2, "spin_S": "1", "method": "Every coupling is calculated by DFT, and not measured, in the plane-wave PAW program VASP 6.6.1 (a patched build), with the tensors as in Szász, Hornos, Marsman and Gali (Phys. Rev. B 88, 075202). Each is under its method's name: the screened hybrid HSE06; DD-PBE0, an unscreened hybrid with a share of 1/ε∞ = 0.322 of exact exchange (with ε∞ from r²SCAN in our DFT code); the meta-GGA r²SCAN; or the GGA PBEsol. With less exact exchange a trapped carrier tends to spread further. The cell has 190 sites, on r²SCAN's lattice from our DFT code, with the Γ point alone, a cutoff of 400 eV and the PAW files Al_GW, Ca_sv_GW, O and Si_GW. The starting structure and the spin came from an earlier search over sites, shapes and spins, in r²SCAN and HSE06 in our DFT code. HSE06 relaxed it at that spin, aiming at forces under 0.05 eV/Å. Each method was then made self-consistent at that one structure and spin, from HSE06's orbitals. The contact term includes VASP's perturbative term for the core's polarisation at O, which VASP finds with a GGA's potential in every method. It leaves out the frozen core's polarisation at Al, Ca and Si. No zero-field splitting is given, since this method can't give one for spins on heavier atoms or on separate anions. The calculation is scalar-relativistic, with no spin–orbit coupling, and so has no g shift and no orbital term. It has no vibrations either. Nuclear spins, moments and abundances are from EasySpin's table, after Stone (IAEA INDC(NDS)-0658 and 0650).", "lab_check": "For nuclei other than transition-metal guests' own, the method passed its check against 73 measured couplings of 45 centres: HSE06's median error in a coupling's size was 7%, with 65 within 30%. DD-PBE0's was 7%, r²SCAN's 10% and PBEsol's 19%. HSE06's median error in 16 measured quadrupole couplings' sizes was 8%, and 58 of 71 centres had the point group of their source's model. Signs weren't checked, and many of the measured values were read from abstracts or from others' tables. Another 8 measured centres have no finished calculation.", "known_error": "In tests in HSE06 on a few centres, the largest coupling of the atom with the most spin changed by up to 7% in a cell twice as large (5 centres, in SiC, AlN, Si₃N₄ and HfO₂), by up to 3% with a higher cutoff and finer grids (9 centres), and by under 1% when relaxed further (10). In the first two of those tests, weaker couplings changed by up to 11% and 6%. All of those were at the Γ point. For five more centres in smaller cells of InGaZnO₄, In₂O₃ and ZnO, three of them at a mean-value point, the higher cutoff and finer grids changed none by over 4%. In narrower gaps the spin reaches further, and the errors are larger: for Se⁺ in Si, in PBEsol, 512 sites on a mesh changed the nearest Si's coupling by about 20%, and a weaker one by over a factor of two. Each PAW file was tested on a few small radicals or free ions, against all-electron X2C in PySCF in the same functional, with the coupling's operator by our own code. Each isotope below has VASP's error in a for the worst test with s-like spin, and for the worst with pure p or d spin, whose a comes from polarisation alone, where there was such a test. Those errors are percentages of the all-electron HSE06 value, and a positive one lies on the side away from zero. With p or d spin, much of r²SCAN's and PBEsol's difference from HSE06 in a is this error in the core's treatment, so b and the atoms' spins compare the functionals more fairly. The field gradients weren't tested in that way. Quadrupole couplings of B, Zn, Ga, Ge and In may be somewhat off. Searching 61 defects again, with three times the random moves, found a lower state at 7 of their 183 stable charges (4%).", "definitions": "Couplings are for H = S·A·I, with the state's whole spin S, and include the sign of the isotope's magnetic moment. The isotropic part a is the contact term. The axial part b is half of the dipolar principal value of largest size, so an axial tensor has a + 2b along its axis and a − b across it. At g = 2, 28.0 MHz splits a line by 1 mT. Vzz is the electric field gradient's principal value of largest size, and η is |Vxx − Vyy|/|Vzz|. In the methods other than HSE06, b and Vzz are from the principal values whose axes lie nearest to HSE06's. An atom's spin is the net spin, in electrons, of all the space that is nearer to it than to any other atom, so a vacancy's is shared among its neighbours. The parts by angular momentum are those within its PAW sphere, which misses much of a diffuse orbital and can take in some of a neighbour's. Places are in Å from the defect's middle. They and the axes are in the Cartesian frame of the primitive cell below. A small v is a vacancy.", "notes": ["The quadrupole coupling of Al may be somewhat too small, through its PAW file."], "structure_in_HSE06": {"in_words": "One Si lies on a 6-fold site of Al, with 6 O at 1.80 to 1.84 Å. One Ca lies 0.39 Å from a 6-fold site of Al, with 6 O at 2.07 to 2.35 Å. Those two atoms are 2.93 Å apart.", "atoms_as_element_x_y_z_spin": ["Si -0.03 -0.03 -1.46 0.00", "Ca 0.03 0.03 1.46 0.03", "O -0.88 1.27 -2.38 0.00", "O -0.72 -1.42 -2.37 0.00", "O 1.53 0.06 -2.37 0.00", "O -1.47 -0.04 -0.34 0.00", "O 0.74 -1.27 -0.35 0.00", "O 0.69 1.26 -0.36 0.00", "O -1.09 -1.64 1.95 0.00", "O 2.09 -0.23 1.97 0.38", "O -0.92 1.89 1.97 0.43", "O -0.79 4.01 1.83 0.49", "O 3.89 -1.40 1.81 0.54"]}, "spin_on_all_atoms_by_element": {"HSE06": {"Al": -0.03, "Ca": 0.03, "O": 2.0, "Si": 0.0}, "DD-PBE0": {"Al": -0.04, "Ca": 0.03, "O": 2.01, "Si": 0.0}, "r²SCAN": {"Al": -0.03, "Ca": 0.03, "O": 2.0, "Si": 0.0}, "PBEsol": {"Al": -0.01, "Ca": 0.03, "O": 1.98, "Si": 0.0}}, "isotopes": {"⁴³Ca": {"I": "7/2", "γ/2π_MHz/T": -2.869, "Q_barn": -0.0408, "natural_abundance_percent": 0.135, "tests_on_radicals": {"with s-like spin": {"all_electron_a_in_HSE06_MHz": -299, "VASP's_error_percent": {"HSE06": 2, "r²SCAN": 3, "PBEsol": 3}}, "VASP's_error_in_b_in_HSE06_percent": -3}}, "²⁹Si": {"I": "1/2", "γ/2π_MHz/T": -8.465, "natural_abundance_percent": 4.6832, "tests_on_radicals": {"with s-like spin": {"all_electron_a_in_HSE06_MHz": -416, "VASP's_error_percent": {"HSE06": 1, "r²SCAN": -5, "PBEsol": 2}}, "with pure p spin": {"all_electron_a_in_HSE06_MHz": -145, "VASP's_error_percent": {"HSE06": 3, "r²SCAN": -15, "PBEsol": 8}}, "VASP's_error_in_b_in_HSE06_percent": -1}}, "¹⁷O": {"I": "5/2", "γ/2π_MHz/T": -5.774, "Q_barn": -0.0256, "natural_abundance_percent": 0.038, "tests_on_radicals": {"with s-like spin": {"all_electron_a_in_HSE06_MHz": -275, "VASP's_error_percent": {"HSE06": 3, "r²SCAN": 15, "PBEsol": 6}}, "with pure p spin": {"all_electron_a_in_HSE06_MHz": -58.8, "VASP's_error_percent": {"HSE06": 5, "r²SCAN": 69, "PBEsol": 19}}, "VASP's_error_in_b_in_HSE06_percent": 2}}, "²⁷Al": {"I": "5/2", "γ/2π_MHz/T": 11.103, "Q_barn": 0.1466, "natural_abundance_percent": 100.0, "tests_on_radicals": {"with s-like spin": {"all_electron_a_in_HSE06_MHz": 640, "VASP's_error_percent": {"HSE06": -1, "r²SCAN": -5, "PBEsol": 0}}, "with pure p spin": {"all_electron_a_in_HSE06_MHz": -118, "VASP's_error_percent": {"HSE06": 4, "r²SCAN": 11, "PBEsol": -4}}, "VASP's_error_in_b_in_HSE06_percent": 0}}}, "about_the_shells": "No symmetry was imposed on the runs. The approximate point group has those of the crystal's operations that keep the nearby atoms within 0.07 Å (0.2 Å in a flexible network, if its bonds match), and the main spins and their couplings within 15%, in HSE06 or on a mesh if one was run. Spins and tensors are averaged over it, since the supercell and its k-point often have less symmetry than the defect. Where they split like nuclei by more than that, the group found is too low. A shell is the nuclei of one element that lie about as far from the defect's middle and whose principal values match within about 5% of the largest, by symmetry or by chance. Its values are their mean, and its place, neighbours and axis are those of one of them. Only the defect's own atoms, those with the most spin and the most strongly coupled are given, and none that lies nearly as close to the defect's image in the next cell. The values are for one frozen structure, whose spin can be gathered on fewer atoms than ESR finds. A real centre that hops or tunnels between like distortions shows their average, and one on another of the host's sites may differ.", "approximate_point_group": "C1", "shells": [{"nucleus": "⁴³Ca", "count": 1, "role": "the defect's own", "place_Å": "0.03 0.03 1.46", "from_the_nearest_atom_with_the_most_spin_Å": 4.13, "neighbours": "6 O at 2.07 to 2.35 Å", "spin_on_each_atom": {"HSE06": 0.028, "DD-PBE0": 0.027, "r²SCAN": 0.029, "PBEsol": 0.031}, "spin_in_its_sphere_in_HSE06": {"s": 0.007, "p": 0.01, "d": 0.017}, "isotropic_a_MHz": {"HSE06": -12.4, "DD-PBE0": -12.6, "r²SCAN": -11.4, "PBEsol": -7.8}, "axial_b_MHz": {"HSE06": -1.65, "DD-PBE0": -1.62, "r²SCAN": -1.65, "PBEsol": -1.62}, "principal_values_in_HSE06_MHz": [-15.7, -12.1, -9.35], "quadrupole_coupling_eQVzz/h_MHz": {"HSE06": 4.11, "DD-PBE0": 4.12, "r²SCAN": 3.98, "PBEsol": 3.84}, "η_in_HSE06": 0.73}, {"nucleus": "²⁹Si", "count": 1, "role": "the defect's own", "place_Å": "-0.03 -0.03 -1.46", "from_the_nearest_atom_with_the_most_spin_Å": 5.28, "neighbours": "6 O at 1.80 to 1.84 Å", "spin_on_each_atom": {"HSE06": 0.0, "DD-PBE0": 0.0, "r²SCAN": 0.0, "PBEsol": 0.0}, "isotropic_a_MHz": {"HSE06": 0.22, "DD-PBE0": 0.18, "r²SCAN": 0.5, "PBEsol": 0.7}, "axial_b_MHz": {"HSE06": -0.09, "DD-PBE0": -0.09, "r²SCAN": -0.08, "PBEsol": -0.08}, "principal_values_in_HSE06_MHz": [0.37, 0.24, 0.05], "axis_of_b_in_HSE06": "0.18 0.25 0.95"}, {"nucleus": "¹⁷O", "count": 1, "role": "the one with the most spin in HSE06", "place_Å": "3.89 -1.40 1.81", "neighbours": "4 Al at 1.87 to 2.20 Å and 1 O at 2.15 Å", "spin_on_each_atom": {"HSE06": 0.539, "DD-PBE0": 0.563, "r²SCAN": 0.485, "PBEsol": 0.425}, "spin_in_its_sphere_in_HSE06": {"s": 0.011, "p": 0.46}, "isotropic_a_MHz": {"HSE06": -27.9, "DD-PBE0": -30.9, "r²SCAN": -39.3, "PBEsol": -16.3}, "core's_part_of_a_in_HSE06_MHz": 37.1, "axial_b_MHz": {"HSE06": -44.1, "DD-PBE0": -46.1, "r²SCAN": -39.9, "PBEsol": -34.1}, "principal_values_in_HSE06_MHz": [-116, 16.2, 16.1], "axis_of_b_in_HSE06": "0.75 -0.54 -0.38", "quadrupole_coupling_eQVzz/h_MHz": {"HSE06": -9.32, "DD-PBE0": -9.86, "r²SCAN": -8.1, "PBEsol": -6.65}, "η_in_HSE06": 0.36}, {"nucleus": "¹⁷O", "count": 1, "place_Å": "-0.79 4.01 1.83", "from_the_nearest_atom_with_the_most_spin_Å": 7.14, "neighbours": "4 Al at 1.88 to 2.15 Å and 1 O at 2.13 Å", "spin_on_each_atom": {"HSE06": 0.489, "DD-PBE0": 0.505, "r²SCAN": 0.444, "PBEsol": 0.396}, "spin_in_its_sphere_in_HSE06": {"s": 0.011, "p": 0.419}, "isotropic_a_MHz": {"HSE06": -29.2, "DD-PBE0": -32.3, "r²SCAN": -38.6, "PBEsol": -17.3}, "core's_part_of_a_in_HSE06_MHz": 33.9, "axial_b_MHz": {"HSE06": -40.3, "DD-PBE0": -41.6, "r²SCAN": -36.7, "PBEsol": -31.7}, "principal_values_in_HSE06_MHz": [-110, 11.2, 11.0], "axis_of_b_in_HSE06": "0.11 0.94 -0.33", "quadrupole_coupling_eQVzz/h_MHz": {"HSE06": -8.44, "DD-PBE0": -8.83, "r²SCAN": -7.39, "PBEsol": -6.16}, "η_in_HSE06": 0.39}, {"nucleus": "¹⁷O", "count": 1, "place_Å": "-0.92 1.89 1.97", "from_the_nearest_atom_with_the_most_spin_Å": 5.82, "neighbours": "3 Al at 1.86 to 1.94 Å, 1 O at 2.13 Å and 1 Ca at 2.14 Å", "spin_on_each_atom": {"HSE06": 0.428, "DD-PBE0": 0.435, "r²SCAN": 0.406, "PBEsol": 0.367}, "spin_in_its_sphere_in_HSE06": {"s": 0.011, "p": 0.369}, "isotropic_a_MHz": {"HSE06": -33.9, "DD-PBE0": -36.9, "r²SCAN": -41.2, "PBEsol": -22.6}, "core's_part_of_a_in_HSE06_MHz": 29.9, "axial_b_MHz": {"HSE06": -35.8, "DD-PBE0": -36.6, "r²SCAN": -33.9, "PBEsol": -29.6}, "principal_values_in_HSE06_MHz": [-106, 1.98, 1.8], "axis_of_b_in_HSE06": "-0.17 0.98 -0.02", "quadrupole_coupling_eQVzz/h_MHz": {"HSE06": -6.7, "DD-PBE0": -6.93, "r²SCAN": -6.0, "PBEsol": -4.96}, "η_in_HSE06": 0.29}, {"nucleus": "¹⁷O", "count": 1, "place_Å": "2.09 -0.23 1.97", "from_the_nearest_atom_with_the_most_spin_Å": 2.15, "neighbours": "3 Al at 1.86 to 1.93 Å and 1 Ca at 2.14 Å", "spin_on_each_atom": {"HSE06": 0.378, "DD-PBE0": 0.376, "r²SCAN": 0.365, "PBEsol": 0.337}, "spin_in_its_sphere_in_HSE06": {"s": 0.01, "p": 0.327}, "isotropic_a_MHz": {"HSE06": -32.2, "DD-PBE0": -35.0, "r²SCAN": -38.2, "PBEsol": -21.6}, "core's_part_of_a_in_HSE06_MHz": 26.5, "axial_b_MHz": {"HSE06": -31.8, "DD-PBE0": -31.9, "r²SCAN": -30.6, "PBEsol": -27.2}, "principal_values_in_HSE06_MHz": [-95.8, -0.47, -0.25], "axis_of_b_in_HSE06": "0.94 -0.35 -0.02", "quadrupole_coupling_eQVzz/h_MHz": {"HSE06": -5.71, "DD-PBE0": -5.78, "r²SCAN": -5.18, "PBEsol": -4.36}, "η_in_HSE06": 0.31}, {"nucleus": "²⁷Al", "count": 1, "place_Å": "0.01 2.72 3.35", "from_the_nearest_atom_with_the_most_spin_Å": 5.86, "neighbours": "6 O at 1.80 to 2.15 Å", "spin_on_each_atom": {"HSE06": -0.006, "DD-PBE0": -0.008, "r²SCAN": -0.005, "PBEsol": -0.002}, "spin_in_its_sphere_in_HSE06": {"s": -0.003, "p": -0.004, "d": -0.001}, "isotropic_a_MHz": {"HSE06": -12.3, "DD-PBE0": -13.8, "r²SCAN": -9.39, "PBEsol": -7.08}, "axial_b_MHz": {"HSE06": 0.27, "DD-PBE0": 0.33, "r²SCAN": 0.17, "PBEsol": 0.07}, "principal_values_in_HSE06_MHz": [-12.7, -12.4, -11.8], "axis_of_b_in_HSE06": "0.10 0.93 0.36", "quadrupole_coupling_eQVzz/h_MHz": {"HSE06": -7.06, "DD-PBE0": -7.06, "r²SCAN": -6.96, "PBEsol": -7.1}, "η_in_HSE06": 0.86}, {"nucleus": "²⁷Al", "count": 1, "place_Å": "2.33 -1.45 3.36", "from_the_nearest_atom_with_the_most_spin_Å": 2.2, "neighbours": "6 O at 1.80 to 2.20 Å", "spin_on_each_atom": {"HSE06": -0.006, "DD-PBE0": -0.007, "r²SCAN": -0.005, "PBEsol": -0.002}, "spin_in_its_sphere_in_HSE06": {"s": -0.003, "p": -0.004, "d": -0.001}, "isotropic_a_MHz": {"HSE06": -11.5, "DD-PBE0": -12.9, "r²SCAN": -8.94, "PBEsol": -6.85}, "axial_b_MHz": {"HSE06": 0.25, "DD-PBE0": 0.29, "r²SCAN": 0.14, "PBEsol": 0.07}, "principal_values_in_HSE06_MHz": [-12.0, -11.6, -11.0], "axis_of_b_in_HSE06": "-0.61 0.71 -0.35", "quadrupole_coupling_eQVzz/h_MHz": {"HSE06": -6.82, "DD-PBE0": -6.85, "r²SCAN": -6.71, "PBEsol": -6.82}, "η_in_HSE06": 0.82}], "agreement_between_methods": {"about": "Each is against HSE06. The overlap is 1 − Σ|s − s′|/Σ(|s| + |s′|) over all atoms, and is 1 where their spins are the same. The counts and the mean are over the shells above that have a principal value of 5 MHz or more in HSE06, and the mean is of the changes' sizes, in the principal value whose axis lies nearest to that of HSE06's largest.", "DD-PBE0": {"overlap_of_the_atoms'_spins": 0.98, "shells_with_the_same_sign_of_a": "7 of 7", "same_strongest_shell": true, "mean_change_in_the_largest_principal_value_percent": 6}, "r²SCAN": {"overlap_of_the_atoms'_spins": 0.93, "shells_with_the_same_sign_of_a": "7 of 7", "same_strongest_shell": true, "mean_change_in_the_largest_principal_value_percent": 9}, "PBEsol": {"overlap_of_the_atoms'_spins": 0.85, "shells_with_the_same_sign_of_a": "7 of 7", "same_strongest_shell": true, "mean_change_in_the_largest_principal_value_percent": 29}}, "host_crystal": {"space_group": "R-3c", "primitive_cell_Å": ["-4.7596 0.0000 0.0000", "2.3798 -4.1219 0.0000", "-2.3798 1.3740 4.3321"], "supercell_matrix": [[-2, -3, -1], [0, 2, -1], [3, 0, -1]], "nearest_image_Å": 12.7}, "run_times": ["a rough start in PBEsol or PBEsol+U, an HSE06 relaxation, and the couplings in HSE06 and then in the three other methods, in VASP (190 atoms): 4,935 s on 16 vCPUs (AMD EPYC)."]}